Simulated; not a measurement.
{"formula": "MgZn4Co6O16", "space_group": "Cm", "property": "Bader charges", "method": {"name": "r²SCAN+U (U = 2.3 eV on Co), with Bader's analysis of the density", "program": "our DFT code", "known_error": "In our tests on over 100 crystals, our DFT code's and VASP's mean charges of an element differed by 0.01 e in the median, and by about 0.3 e at most, in perchlorates, where our DFT code's match a calculation with all the electrons."}, "notes": ["Sites are numbered by element in the order of the structure's list, and are given only where an element's atoms differ by 0.05 e or more.", "A Bader charge is not an oxidation state: in a salt it's usually smaller, and in an alloy it also counts how the atoms share the space.", "Our own script averages the atoms' charges, and gives any maximum of the density on a bond between two like atoms of a non-metal or metalloid to those atoms.", "The remaining notes are on the crystal's structure and ground state.", "In our tests on oxides, the gap in r²SCAN with a U missed measured ones by 0.5 eV on average, and was about as often too wide as too narrow.", "r²SCAN+U can choose the wrong magnetic order, or give one to a crystal that really has none.", "With a U, an order of the d orbitals can distort a crystal far more than it really does."], "caution": "The crystal's structure or ground state is in some doubt; see the notes after the results.", "structure": {"cell": {"a": 9.867, "b": 5.674, "c": 9.428, "beta": 90.08}, "sites": [["Mg", "2a", 0, 0, 0], ["Zn", "2a", 0.3302, 0, 0.0085], ["Zn", "2a", 0.3362, 0, 0.3897], ["Zn", "2a", 0.6631, 0, 0.4944], ["Zn", "2a", 0.6645, 0, 0.9016], ["Co", "2a", 0.1632, 0, 0.7072], ["Co", "2a", 0.8323, 0, 0.2251], ["Co", "4b", 0.0835, 0.2505, 0.2247], ["Co", "4b", 0.4143, 0.2514, 0.707], ["O", "2a", 0.1582, 0, 0.1108], ["O", "2a", 0.3303, 0, 0.6053], ["O", "2a", 0.4794, 0, 0.8256], ["O", "2a", 0.5197, 0, 0.3394], ["O", "2a", 0.6648, 0, 0.1123], ["O", "2a", 0.8399, 0, 0.611], ["O", "2a", 0.9972, 0, 0.8051], ["O", "2a", 0.9996, 0, 0.3245], ["O", "4b", 0.076, 0.2364, 0.6124], ["O", "4b", 0.2429, 0.2774, 0.3349], ["O", "4b", 0.2566, 0.2242, 0.8234], ["O", "4b", 0.4176, 0.2645, 0.115]], "relaxed_in": "r²SCAN+U (U = 2.3 eV on Co)", "starting_structure": "a calculated one from the Alexandria database"}, "values": {"mean_charges_e": {"Mg": 1.73, "Zn": 1.38, "Co": 1.6, "O": -1.05}, "charges_of_unlike_sites_e": {"Zn1": 1.4, "Zn2": 1.38, "Zn3": 1.44, "Zn4": 1.32, "Co1": 1.64, "Co2": 1.66, "Co3": 1.51, "Co4": 1.64, "O1": -1.26, "O2": -1.01, "O3": -1.07, "O4": -1.11, "O5": -1.1, "O6": -0.87, "O7": -1.13, "O8": -0.91, "O9": -0.87, "O10": -1.06, "O11": -1.07, "O12": -1.21}, "mean_basin_volumes_Å3": {"Mg": 4.8, "Zn": 9.6, "Co": 7.0, "O": 11.2}}, "ground_state": {"method": "r²SCAN+U", "program": "our DFT code", "energy_above_hull_meV_per_atom": 141, "magnetic_order": "ferromagnetic", "kind_of_order_is_decided_in_this_method": false}, "notes_on_the_results": {"notes": ["The remaining notes are on the crystal's structure and ground state.", "The crystal's structure is within 0.1 Å of space group P3m1.", "The crystal's relaxation began in space group P3m1 with 27 atoms in the primitive cell, and didn't keep that symmetry.", "The magnetic order is undecided, since the lowest states are too close to rank with confidence."]}, "run_times": {"this_property": ["Our DFT code, r²SCAN+U single point with Bader charges (27 atoms, 160 k-points, spin-polarised): 3.5 min on 16 vCPUs (AMD EPYC)."]}}